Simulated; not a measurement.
{"formula": "LaIr2", "space_group": "Fd-3m", "property": "relaxed structure and ground state", "method": {"name": "LDA", "program": "dft", "in_general": "The crystal is relaxed with density functional theory in a plane-wave PAW code, using LDA, the local density approximation, with spin. DFT starts from a learned potential's guess (PET-MAD or PET-OMat) where that lies near the starting structure, and from the starting structure too where the guess goes far. A few collinear magnetic orders are tried wherever a moment survives, and the relaxation keeps the starting symmetry unless such an order lowers it. All this is at 0 K, for perfectly ordered crystals, without zero-point energy, spin–orbit coupling, a Hubbard U or long-range dispersion forces.", "caveats": ["Its PAW files were made for PBE, and in tests two programs' LDA formation energies typically differed by 0.01 eV per atom, and by 0.02 in oxides."]}, "structure": {"origin_choice": 2, "cell": {"a": 7.59}, "sites": [["La", "8a", 0.125, 0.125, 0.125], ["Ir", "16d", 0.5, 0.5, 0.5]], "relaxed_in": "LDA", "starting_structure": "a measured one from the Crystallography Open Database", "before_relaxation": {"space_group": "Fd-3m", "origin_choice": 2, "cell": {"a": 7.686}, "sites": [["La", "8a", 0.125, 0.125, 0.125], ["Ir", "16d", 0.5, 0.5, 0.5]]}}, "values": {"volume_Å3_per_atom": 18.22, "density_g_per_cm3": 15.9, "formation_energy_eV_per_atom": -0.703, "band_gap_eV": 0.0, "magnetic_order": "none"}, "measured": ["Measured at an unlisted temperature: a = 7.686 Å (Compton and Matthias, Acta Crystallographica 12, 651, 1959; COD 2310884). The relaxed volume is 3.7% smaller."], "notes_on_the_results": {"notes": ["Relaxed LaIr₂: space group Fd-3m, 6 atoms in the primitive cell, 18.22 Å³ per atom, 15.90 g/cm³", "Neighbours: La has 12 Ir at 3.15 Å and 4 La at 3.29 Å. Ir has 6 Ir at 2.68 Å and 6 La at 3.15 Å [icosahedron].", "Formation energy: −0.703 eV per atom, from double hcp La (space group P6_3/mmc) and fcc Ir (space group Fm-3m).", "Magnetism: no moments. No lower state came from starting with parallel spins.", "Band gap (LDA): none, so it is a metal. The density of states at the Fermi level, averaged over about 0.1 eV, is 0.34 per eV per atom."]}, "run_times": {"this_calculation": ["LDA single point, 5 runs (6 atoms): from 5 s (7×7×7 k-mesh, light settings) to 9 s (5×5×5 k-mesh, spin-polarised) on 4 vCPUs (AMD EPYC), summing to 36 s.", "LDA relaxation (6 atoms, 7×7×7 k-mesh, 4 steps): 9 s on 4 vCPUs (AMD EPYC).", "LDA single point with band energies (6 atoms, 432 k-points, bands at 72 k-points): 12 s on 4 vCPUs (AMD EPYC).", "Together these used 3.8 vCPU-minutes."]}}